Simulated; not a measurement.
{"formula": "W3B2", "space_group": "P4/mbm", "property": "surface energy and work function", "of": {"face": "(2 0 1)", "termination": "B, with W at 0.16 Å beneath it as cut"}, "method": {"name": "r²SCAN on a slab", "program": "dft", "known_error": "In our r²SCAN tests, work functions were 0.2 eV too low on average and up to 0.7 (37 faces of 16 crystals), and five elements' mean surface energies within 21% of measurement; compounds' are untested."}, "notes": ["The surface stress is rough: in our test on one face of a metal, it went from 0.8 to 1.9 N/m with the mesh and the thickness.", "The cut breaks 38.0 W–W (2.74 to 3.17 Å) and 30.4 W–B (2.36 to 2.41 Å) bonds per nm², for the two new faces together.", "The slab is bare and stoichiometric. A learned potential (PET-OMat) chose its cut and starting positions, from which r²SCAN relaxed it. A reconstruction may have been missed, and no other thickness was tried.", "The values leave out spin–orbit coupling."], "values": {"surface_energy_J_per_m2": 2.83, "work_function_eV": 4.82, "tensile_surface_stress_averaged_over_directions_N_per_m": 4.3, "outer_atoms_move_out_from_slab_middle_A": {"B": -0.1}}, "structure": {"cell": {"a": 6.029, "c": 3.158}, "sites": [["W", "2a", 0, 0, 0], ["W", "4h", 0.1688, 0.6688, 0.5], ["B", "4g", 0.3828, 0.8828, 0]], "relaxed_in": "r²SCAN", "starting_structure": "a calculated one, made by putting other elements into a structure from the Materials Project or the Crystallography Open Database and relaxing it with the learned potential PET-OMat", "slab": {"atoms": 50, "thickness_A": 10.9, "surface_cell": {"a": 6.03, "b": 8.73, "gamma": 90.0}}}, "ground_state": {"method": "r²SCAN", "program": "dft", "energy_above_hull_meV_per_atom": 34, "magnetic_order": "none"}, "run_times": {"this_property": ["The learned potential PET-OMat, first guess at the structure, which DFT may not use (10 atoms): 11 s on 4 vCPUs (AMD EPYC).", "The learned potential PET-OMat, screening and relaxations of candidate slabs, 3 runs (at most 112 atoms): from 39 s (1 face) to 4.8 min (11 faces) on 16 vCPUs (AMD EPYC), summing to 6.2 min.", "r²SCAN relaxation in a fixed cell, 4 runs (cell with vacuum): from 23 s (30 atoms, 60 k-points, 6 steps) to 1.7 min (60 atoms, 30 k-points, 7 steps) on 16 vCPUs, summing to 3.4 min.", "r²SCAN single point, 6 runs: from 29 s (10 atoms, 1,782 k-points) to 4.7 min (50 atoms, 63 k-points, cell with vacuum) on 4 vCPUs, summing to 11 min.", "r²SCAN single point, 2 runs: 48 s (20 atoms, 1,008 k-points) and 82 s (60 atoms, 63 k-points, cell with vacuum) on 16 vCPUs (Intel Xeon).", "Together these used 3.9 vCPU-hours.", "These runs were for 4 cuts of its faces together."]}}